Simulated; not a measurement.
{"material": "CaPdSi", "space_group": "P2_1/c (14)", "method": "Plane-wave PAW DFT in our DFT code, on a perfect, fully ordered crystal, which may really be disordered, or stable only at another pressure or temperature. The main method, r²SCAN, relaxed it at 0 K within its space group, and searched its primitive cell for a lower electronic or magnetic state. Its Fermi surface is in r²SCAN, PBEsol, LAK (the meta-GGA of Lebeda, Aschebrock and Kümmel), HSE06 and r²SCAN with spin–orbit coupling, all from that structure and any moments, with no further search. Spin–orbit coupling is left out unless it's named. The interpolated bands were cut into sheets at a row of energies, for a thermal mean at 295 K, and Chambers's formula was summed over the electrons' semiclassical orbits on them, without magnetic breakdown. Except in any section on phonons, the scattering isn't calculated. Every state is assumed to have either the same mean free path λ or the same relaxation time, whose size then cancels from the weak-field Hall coefficient.", "definitions": "The Hall tensor R is that of E = (R B) × J, and is negative for electrons. Its mean is a third of its trace. The Hall density is 1/|eR|, from that mean, and counts the carriers only for a single round pocket. ρλ is the resistivity times an equal path, and its mean is that of the mean conductivity. The Hall mobility is the size of the mean R over the mean resistivity, so in an anisotropic metal it mixes directions. It's left out where the anisotropy is extreme, or puts it above the mobility for every choice of axes. The ballistic conductance is per area of the named plane. x lies along a, y in the plane of a and b, and z at right angles to both.", "tests": "Our tests, as shares of a Hall tensor's largest component (or of 0.5e-10 m³/C, if that is more), for assumed scattering: in the main method, finer meshes and sheets moved about 4,000 metals' tensors at 0 K by a median 0.3%, about one in 100 by over 10%, and the worst by 56%. Our own sum over the triangles stands in for the orbits where the usual sheets failed, where ρλ differs over tenfold between directions, or where the tensors at 0 and 295 K lie very far apart. In PBEsol, VASP with BoltzTraP2 repeated 131 cells of up to 8 atoms within a median 2.5% for equal paths and 5% for equal times, though a tenth were over about 20% off, and the worst 73%. The finer settings moved the mean transverse magnetoresistance at 100 T nm by a median 0.3% of itself and up to 20%, where it's over 0.001%. HSE06's k-mesh is twice as coarse as the others', and neither it nor the phonons' meshes were tested.", "lab_check": "Our Hall coefficients missed their lab check, which was fixed beforehand for equal paths. In 15 nonmagnetic compounds at room temperature, two of them silicides and none an aluminide, the main method's differed from the measured ones by a median 59%, with one sign wrong, and 5 of 14 elements' signs were wrong too. For equal times the compounds' differed by 57%, with no sign wrong. With the phonons' own scattering they differed by 39%, with no sign wrong, in the 14 that gave a value. Most of the measurements are of films or were read off figures, and three doubtful ones were left out. Other studies of three of our worst misses, which we looked for only afterwards, differ from those used by up to tenfold and lie nearer to ours, so these figures may overstate our errors up to twofold.", "doubts": ["Some of these results are doubtful; see the notes after them."], "with_the_phonons'_scattering": "Its phonons weren't calculated, so its stability is unchecked too.", "Hall_coefficient_at_295_K_for_assumed_scattering_1e-10_m3_C": {"r²SCAN": {"equal_mean_free_paths": {"xx": -0.738, "xz": 0.588, "yy": 3.58, "zx": 0.359, "zz": -1.54, "mean": 0.433}, "equal_relaxation_times": {"xx": 4.43, "xz": -1.41, "yy": 14.8, "zx": -1.04, "zz": 1.31, "mean": 6.84}}, "PBEsol": {"equal_mean_free_paths": {"xx": -1.6, "xz": -0.022, "yy": 4.42, "zx": -0.01, "zz": -1.49, "mean": 0.441}, "equal_relaxation_times": {"xx": 3.19, "xz": -1.5, "yy": 14.1, "zx": -1.04, "zz": 0.708, "mean": 5.99}}, "LAK": {"equal_mean_free_paths": {"xx": 1.25, "xz": 0.983, "yy": 2.61, "zx": 0.664, "zz": 0.724, "mean": 1.53}, "equal_relaxation_times": {"xx": 5.72, "xz": -1.88, "yy": 15.2, "zx": -1.35, "zz": 3.23, "mean": 8.05}}, "HSE06": {"equal_mean_free_paths": {"xx": -0.777, "xz": 0.795, "yy": 4.97, "zx": 0.493, "zz": -1.11, "mean": 1.03}, "equal_relaxation_times": {"xx": 3.75, "xz": -1.59, "yy": 15.5, "zx": -1.0, "zz": 1.77, "mean": 7.02}}, "r²SCAN with spin–orbit coupling": {"equal_mean_free_paths": {"xx": -0.68, "xz": 0.278, "yy": 3.89, "zx": 0.181, "zz": -0.846, "mean": 0.787}, "equal_relaxation_times": {"xx": 4.48, "xz": -1.66, "yy": 15.4, "zx": -1.21, "zz": 1.69, "mean": 7.19}}}, "its_mean_for_equal_paths": {"sign": "All 5 methods with a value have it positive, though they share that assumption.", "range_across_methods_1e-10_m3_C": 1.1, "as_percent_of_their_mean_size": 130.0}, "from_that_mean": {"r²SCAN": {"sign": "as of holes", "Hall_density_1e22_per_cm3": 14.4, "Hall_density_per_atom": 2.82, "Hall_mobility_for_each_nm_of_path_cm2_V_s": 0.165}, "LAK": {"sign": "as of holes", "Hall_density_1e22_per_cm3": 4.09, "Hall_density_per_atom": 0.801, "Hall_mobility_for_each_nm_of_path_cm2_V_s": 0.564}, "HSE06": {"sign": "as of holes", "Hall_density_1e22_per_cm3": 6.07, "Hall_density_per_atom": 1.19, "Hall_mobility_for_each_nm_of_path_cm2_V_s": 0.357}, "r²SCAN with spin–orbit coupling": {"sign": "as of holes", "Hall_density_1e22_per_cm3": 7.93, "Hall_density_per_atom": 1.55, "Hall_mobility_for_each_nm_of_path_cm2_V_s": 0.294}}, "by_band_in_r²SCAN_for_equal_paths": {"about": "The bands near the Fermi level, upwards in energy, but for those with next to no part. Two that a screw axis sticks together on a face of the zone count as one.", "bands": [{"percent_of_the_conductivity": 49.8, "part_of_the_mean_Hall_coefficient_1e-10_m3_C": 7.14}, {"percent_of_the_conductivity": 50.2, "part_of_the_mean_Hall_coefficient_1e-10_m3_C": -6.71}]}, "magnetoresistance": {"about": "The rise of the resistivity in a field, in % and to no finer than 0.001, for equal paths. It depends only on the field times the path. A mean is over fields and currents along x, y and z. These values have no lab check.", "transverse_mean": {"r²SCAN": {"100 T nm": 1.9, "1000 T nm": 50.0}, "PBEsol": {"100 T nm": 2.0, "1000 T nm": 52.0}, "LAK": {"100 T nm": 1.6, "1000 T nm": 46.0}, "HSE06": {"100 T nm": 1.6, "1000 T nm": 46.0}, "r²SCAN with spin–orbit coupling": {"100 T nm": 1.9, "1000 T nm": 52.0}}, "longitudinal_mean": {"r²SCAN": {"100 T nm": 0.91, "1000 T nm": 20.0}, "PBEsol": {"100 T nm": 1.0, "1000 T nm": 21.0}, "LAK": {"100 T nm": 0.77, "1000 T nm": 18.0}, "HSE06": {"100 T nm": 0.76, "1000 T nm": 16.0}, "r²SCAN with spin–orbit coupling": {"100 T nm": 0.81, "1000 T nm": 18.0}}, "in_r²SCAN_at_100_T_nm": {"field along x": {"current along x": 0.85, "current along y": 0.98, "current along z": 2.0}, "field along y": {"current along x": 1.9, "current along y": 0.64, "current along z": 2.4}, "field along z": {"current along x": 2.2, "current along y": 1.8, "current along z": 1.2}}}, "Fermi_surface": {"r²SCAN": {"rho_lambda_1e-16_ohm_m2": {"xx": 22.6, "xz": 1.1, "yy": 24.8, "zx": 1.1, "zz": 34.4, "mean": 26.3}, "mean_speed_1e5_m_s": 4.5, "ballistic_conductance_1e15_S_m2": {"(001)": 0.245, "(100)": 0.289, "(010)": 0.29, "(110)": 0.299, "(101)": 0.256, "(011)": 0.275, "(111)": 0.274}}, "PBEsol": {"rho_lambda_1e-16_ohm_m2": {"xx": 22.0, "xz": 1.27, "yy": 23.8, "zx": 1.27, "zz": 34.1, "mean": 25.6}, "mean_speed_1e5_m_s": 4.37, "ballistic_conductance_1e15_S_m2": {"(001)": 0.249, "(100)": 0.296, "(010)": 0.302, "(110)": 0.307, "(101)": 0.262, "(011)": 0.283, "(111)": 0.28}}, "LAK": {"rho_lambda_1e-16_ohm_m2": {"xx": 23.5, "xz": 0.933, "yy": 25.9, "zx": 0.933, "zz": 34.0, "mean": 27.1}, "mean_speed_1e5_m_s": 4.43, "ballistic_conductance_1e15_S_m2": {"(001)": 0.243, "(100)": 0.282, "(010)": 0.28, "(110)": 0.289, "(101)": 0.25, "(011)": 0.269, "(111)": 0.268}}, "HSE06": {"rho_lambda_1e-16_ohm_m2": {"xx": 25.2, "xz": 0.939, "yy": 25.4, "zx": 0.939, "zz": 39.9, "mean": 28.8}, "mean_speed_1e5_m_s": 5.24, "ballistic_conductance_1e15_S_m2": {"(001)": 0.214, "(100)": 0.262, "(010)": 0.276, "(110)": 0.276, "(101)": 0.228, "(011)": 0.258, "(111)": 0.251}}, "r²SCAN with spin–orbit coupling": {"rho_lambda_1e-16_ohm_m2": {"xx": 23.2, "xz": 1.3, "yy": 25.2, "zx": 1.3, "zz": 34.8, "mean": 26.8}, "mean_speed_1e5_m_s": 4.45, "ballistic_conductance_1e15_S_m2": {"(001)": 0.241, "(100)": 0.282, "(010)": 0.285, "(110)": 0.292, "(101)": 0.25, "(011)": 0.272, "(111)": 0.268}}}, "at_0_K": {"Hall_coefficient_1e-10_m3_C": {"r²SCAN": {"equal_mean_free_paths": {"xx": -1.56, "xz": 0.177, "yy": 1.01, "zx": 0.11, "zz": -1.82, "mean": -0.791}, "equal_relaxation_times": {"xx": 4.53, "xz": -1.54, "yy": 14.8, "zx": -1.15, "zz": 1.47, "mean": 6.95}}}, "largest_change_of_a_component_with_finer_meshes_and_sheets_in_r²SCAN": {"equal_mean_free_paths": {"1e-10_m3_C": 0.03, "percent_of_the_largest_component": 1.6}, "equal_relaxation_times": {"1e-10_m3_C": 0.014, "percent_of_the_largest_component": 0.1}}}, "copper_calculated_likewise": {"Hall_coefficient_at_295_K_1e-10_m3_C": {"with_the_phonons'_scattering": {"r²SCAN": -0.399, "PBEsol": -0.389, "RPBE": -0.477}, "equal_mean_free_paths": {"r²SCAN": -0.357, "PBEsol": -0.358, "LAK": -0.35, "HSE06": -0.375}, "equal_relaxation_times": {"r²SCAN": -0.452, "PBEsol": -0.453, "LAK": -0.444, "HSE06": -0.472}}, "transverse_magnetoresistance_at_100_T_nm_percent": {"r²SCAN": 0.027, "PBEsol": 0.027, "LAK": 0.027, "HSE06": 0.028}}, "structure_in_r²SCAN": {"conventional_cell": {"lengths_A": [5.891, 5.7595, 7.7596], "angles_deg": [90.0, 116.63, 90.0]}, "primitive_vectors_A": [[5.891, 0.0, 0.0], [0.0, 5.7595, 0.0], [-3.4779, 0.0, 6.9365]], "fractional_sites": [["Ca", 0.2036, 0.1283, 0.3848], ["Ca", 0.7964, 0.6283, 0.1152], ["Ca", 0.7964, 0.8717, 0.6152], ["Ca", 0.2036, 0.3717, 0.8848], ["Pd", 0.3859, 0.6118, 0.312], ["Pd", 0.6141, 0.1118, 0.188], ["Pd", 0.6141, 0.3882, 0.688], ["Pd", 0.3859, 0.8882, 0.812], ["Si", 0.2194, 0.6189, 0.5469], ["Si", 0.7806, 0.1189, 0.9531], ["Si", 0.7806, 0.3811, 0.4531], ["Si", 0.2194, 0.8811, 0.0469]]}, "notes_on_the_results": {"doubts": ["For a field along at least one axis, the Hall coefficient's sign depends on the scattering.", "In r²SCAN its bands' parts of the mean Hall coefficient for equal paths nearly cancel, so unequal scattering could change even its sign."]}, "run_times": ["r²SCAN relaxation of the crystal, with a search for lower electronic states, in our DFT code (12 atoms): 732 s on 32 vCPUs (Intel Xeon).", "r²SCAN Fermi sheets at 295 K, with their orbits in a magnetic field, in our DFT code (12 atoms): 97 s on 16 vCPUs (AMD EPYC).", "r²SCAN Fermi sheets at 0 K, with their orbits in a magnetic field, in our DFT code, 2 runs (12 atoms): 37 to 182 s each on 16 vCPUs (AMD EPYC, Intel Xeon).", "PBEsol Fermi sheets at 295 K, with their orbits in a magnetic field, in our DFT code (12 atoms): 208 s on 16 vCPUs (Intel Xeon).", "LAK Fermi sheets at 295 K, with their orbits in a magnetic field, in our DFT code (12 atoms): 105 s on 16 vCPUs (AMD EPYC).", "HSE06 Fermi sheets at 295 K, with their orbits in a magnetic field, in our DFT code (12 atoms): 338 s on 16 vCPUs (Intel Xeon).", "r²SCAN with spin–orbit coupling Fermi sheets at 295 K, with their orbits in a magnetic field, in our DFT code (12 atoms): 769 s on 16 vCPUs (Intel Xeon)."]}